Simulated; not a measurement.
{"fragment": "SiHI2", "formula": "SiHI2", "covered_by": "I*, 6 in the cell, or 5.2 a nm²", "face": "NiSi(111)", "about": "Part of a network of reactions for the thermal atomic layer deposition of NiSi on itself. The slab was cut from the crystal at rev-vdW-DF2's lattice (a = 5.156, b = 3.364, c = 5.600 Å), and is 8.2 Å thick, with its lowest 57% of atoms held and Ni and Si outermost. In rev-vdW-DF2 it had the lowest surface energy, by only 1 to 3%, of 39 endings of 9 low-index faces that aren't polar, each in its smallest cell, at chemical potentials midway between those of the film's equilibria with its two neighbouring solids. In rev-vdW-DF2's tests of this slab with Cl, CO and an adatom, a finer k-mesh than the energies' moved an energy of adsorption by up to 0.01 eV (0.8%), a wider cell (where the site was the same) by 0.009 eV (0.7%), and more held layers by 0.03 eV (2.3%), where the percentages are of those energies' mean size.", "method": "Plane-wave PAW DFT in our DFT code. rev-vdW-DF2 made the structures and vibrations, from starts that learned potentials proposed, and r²SCAN+rVV10, optB88-vdW and RPBE are single points on those structures. optB88-vdW is close kin to rev-vdW-DF2, so their agreement shows little. RPBE has no dispersion, so it binds large fragments too weakly, to the slab and to each other. A star marks what is adsorbed. Energies are electronic, with no zero-point energy unless they say so. PET-MAD ran with D3 dispersion. The slab is Ni42Si48, with its lowest 51 atoms held, in a cell of 1.16 nm² by 25 Å, with a dipole correction. Its k-mesh is 2×2 shifted for structures and 3×3 shifted for energies, which are extrapolated from a Gaussian smearing of 0.2 eV. Each energy had a search for lower electronic states. rev-vdW-DF2's also tested for a magnet, and the other methods have spin only where it found one. In a bond or a structure the slab's atoms are marked (s) and the layer's (l), and z is from the slab's highest atom under the layer alone. Atoms count as bonded within 1.22 times the sum of their covalent radii plus 0.1 Å, and hollows of different stacking aren't told apart. Wavenumbers are with the slab held still, so by the reduced mass the stretch of a bond to one of its atoms is too low, by up to about half where that atom is much the lighter. The layer is held still too, so the stretch of a heavy atom's bond to one of its light atoms can be several times too low. The layer's copies are spectators, and whatever the equation names is added to them. Every structure has that same count, which stay whole on the slab but are arranged anew, and its energy is taken against the layer alone, as its own search arranged it, which needn't be the lowest way. What is added can squeeze the spectators into the rest of a small cell, which can cost more than on a wide face at this coverage. Only a metal atom that is added, bare or in a complex, may bond to spectators, and not if one of its ligands is their like. Any other bond to one counts as another species, and so as another step. Whether such a layer would form, or last at a process's temperature, isn't tested here.", "the_layer_alone_in_rev-vdW-DF2": {"copies_by_their_bonds": {"I to 1 Si": 4, "I to 1 Ni and 1 Si": 2}}, "known_errors": ["Against 9 binding energies of H, O and small molecules on Ru, Rh and Ir, derived from measurements, the mean absolute error was 0.33 eV (29% of the mean size) in rev-vdW-DF2, 0.49 (43%) in r²SCAN+rVV10, 0.33 (29%) in optB88-vdW and 0.29 (25%) in RPBE. In rev-vdW-DF2, all of them were too strong. RPBE's error is mostly that of NH₃ and two alkanes, which it binds too weakly or not at all. In rev-vdW-DF2, 7 differences between them of over 0.2 eV (0.61 on average) were 25% off, and 100% had the right sign. So rev-vdW-DF2 missed our pass mark (0.2 eV and 25%, with differences under 50% off and 85% right in sign). Trends between faces are barely tested. No measured case had a halogen, a precursor or a large ligand, or was on Mo or a compound.", "That check is of clean faces. Among spectators only two values were checked, water's binding among O on Ru and CO's barrier to burning among O on Rh (with 0.44 of a layer, against the measured 0.5), and the mean absolute error was 0.18 eV (20% of the mean size) in rev-vdW-DF2, 0.33 (37%) in r²SCAN+rVV10, 0.18 (21%) in optB88-vdW and 0.27 (30%) in RPBE. These are too few for a pass.", "A lower arrangement may exist. A fragment that is no step's reactant has seldom had such a start.", "Of 161 random states and tops on covered faces, a search twice as long from another seed found one lower by over 0.1 eV for 29 (18%), by 1.12 eV at most, and only a higher one for 25. It found one for 1 of the 2 that had none.", "In 14 random cases with no spin in the narrower cells, VASP's r²SCAN+rVV10 gave the saddles' heights over their two ends within 0.008 eV of this program's on average (1.0% of their mean size), and 0.04 eV at worst."], "search": "The learned potential PET-MAD relaxed 62 starts, and then 32 changes to the lowest. Some were set aside, as it bonded to a spectator (12 starts); a spectator rose out of contact with the slab (4 starts); it broke up (1 start). Another learned potential relaxed the lowest again. DFT relaxed 5 of the proposed structures.", "reaction": "2 HI(g) + SiH4(g) → SiHI2* + 2.5 H2(g)", "its_energy_eV": {"covered": {"rev-vdW-DF2": -1.59, "r²SCAN+rVV10": -1.64, "optB88-vdW": -1.53, "RPBE": 0.16, "range": "1.80 eV, 146% of their mean size (0.11 eV without RPBE)", "signs": "differ, but only by RPBE's"}, "clean": {"rev-vdW-DF2": -2.79, "r²SCAN+rVV10": -2.93, "optB88-vdW": -2.8, "RPBE": -1.67}}, "rise_from_the_clean_face_eV": {"rev-vdW-DF2": 1.2, "r²SCAN+rVV10": 1.3, "optB88-vdW": 1.27, "RPBE": 1.83, "range": "0.63 eV, 45% of their mean size (0.10 eV without RPBE)", "signs": "agree"}, "in_rev-vdW-DF2": {"bonded": "Si to 1 Ni; I to 1 Si", "bonded_on_the_clean_face": "Si to 1 Ni; I to 1 Si", "bonds_to_the_slab_Å": {"Si2–Ni(s)": [2.24], "I4–Si(s)": [2.71]}, "own_bonds_Å": {"I1–Si2": 2.5, "Si2–H3": 1.5, "Si2–I4": 2.65}, "bader_charge_e": -0.03, "bader_charges_e": {"I1": -0.44, "Si2": 1.37, "H3": -0.63, "I4": -0.33}, "work_function_eV": {"the_layer_alone": 4.92, "with_it": 4.76}, "wavenumbers_cm-1": "32 48 49 69 86 96 209 256 361 645 705 2079", "to_the_nearest_spectators_Å": ["I4–I(l) 3.45", "I4–I(l) 3.84", "I1–I(l) 3.88"], "structure_Å": "I1 0.00 0.00 4.16; Si2 0.24 1.26 2.01; H3 1.55 1.96 2.22; I4 -1.17 3.42 2.62; Ni(s) -0.30 0.79 -0.11; Si(s) -0.93 3.02 -0.05; I(l) -2.08 6.68 1.93; I(l) -3.82 0.74 1.86; I(l) -2.34 -2.57 2.43"}, "doubts": ["Some of these results are doubtful; see the notes after them."], "notes_on_the_results": {"doubts": ["In rev-vdW-DF2 1 of 5 starts of SiHI2* didn't stay as they were. The lowest of those bonded to a spectator, or changed or pushed off one, 0.15 eV above the given state.", "In rev-vdW-DF2 1 of 5 starts of SiHI2* on the clean face didn't stay as they were. The lowest of those became SiI2* + H*, 0.13 eV below the given state, which may be short-lived."]}, "run_times": ["a search for a fragment's layers with the learned potential PET-MAD (102 atoms): 2,554 s on 16 vCPUs (AMD EPYC).", "anneals by molecular dynamics, and relaxations with a learned potential, and not DFT (96 atoms): 101 s on one shared H100.", "relaxations with a learned potential, and not DFT, 2 runs (96 to 100 atoms): 1 s each on one shared H100.", "rev-vdW-DF2 relaxation of a slab in our DFT code, 10 runs (96 to 100 atoms): 67 to 398 s each on 16 vCPUs (AMD EPYC, Intel Xeon).", "rev-vdW-DF2 single point on a slab in our DFT code, with a search for lower electronic states, 4 runs (96 to 100 atoms): 45 to 1,084 s each on 16 vCPUs (AMD EPYC, Intel Xeon).", "a search for a fragment's poses with the learned potential PET-MAD (94 atoms): 445 s on 16 vCPUs (AMD EPYC).", "a search for a fragment's poses among spectators with the learned potential PET-MAD (100 atoms): 383 s on 16 vCPUs (AMD EPYC).", "r²SCAN+rVV10 single point on a slab in our DFT code, with a search for lower electronic states, 2 runs (96 to 100 atoms): 209 to 550 s each on 16 vCPUs (AMD EPYC, Intel Xeon).", "optB88-vdW single point on a slab in our DFT code, with a search for lower electronic states, 2 runs (96 to 100 atoms): 77 to 88 s each on 16 vCPUs (AMD EPYC, Intel Xeon).", "RPBE single point on a slab in our DFT code, with a search for lower electronic states, 2 runs (96 to 100 atoms): 45 to 62 s each on 16 vCPUs (AMD EPYC).", "rev-vdW-DF2 force constants of an adsorbate by finite differences in our DFT code (100 atoms): 408 s on 16 vCPUs (AMD EPYC)."]}